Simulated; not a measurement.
{"formula": "RbAcCoO4", "space_group": "P2_1/m", "property": "orbital make-up of the electronic states", "method": {"name": "r²SCAN+U (U = 2.3 eV on Co), with Löwdin's projections of the states", "program": "our DFT code", "known_error": "In our tests on eleven compounds of Cr to Ni, VASP's U, which acts on other orbitals than our DFT code's, gave the d states 1 to 9 points more of the valence edge, in one made the lowest empty state another band's, and moved the d states' centre up by up to 0.4 eV and the anion's p down by up to 0.6 in the five where those were compared, while another choice of orbitals often changes a share by 10 to 60% of itself."}, "notes": ["Our DFT code projects the states on free atoms' orbitals, made orthogonal by Löwdin's method, and our own script averages over energy, so counts and shares are approximate.", "A shell's centre is the mean energy of the middle 80% of its filled states, over all its element's atoms, and its marks are the means around their 10% and 90% points. Its count includes its share of the bonds, so a formally empty shell has one too.", "What a shell has below the lowest energy that is counted, as in the 2s bands of N, O and F, is left out, so its count can be short.", "Energies are from the valence-band top, and states are counted down to −12 eV, or −17 for Rb 4p. A shell may have gaps between its marks, so its centre is a mean and needn't be a level. Weight in a distant band can pull a mark far out, and the centre too.", "The U lowers the filled states of the shell that it acts on and raises the empty ones, so these figures depend on its size.", "The shares of the highest filled and the lowest empty state are means over any states that are degenerate with them. Those within 0.3 eV can differ, since a flatter band nearby can outweigh that state.", "The rest of the states lies in shells that aren't named, such as most elements' outer s, or in no orbital, as between the atoms. Most metals' empty p shells aren't projected on, so their neighbours' counts and shares take in part of that weight.", "The d shell of Ac is wide enough to take in part of the neighbours' states, so its weight in the filled states can be too high.", "The f shell of Ac is empty in the free atom, so its count is mixed in from other states, and its weight in the filled states depends much on the projection.", "These states are calculated without spin–orbit coupling, which would split Rb 4p.", "The remaining notes are on the crystal's structure and ground state.", "In our tests on oxides, the gap in r²SCAN with a U missed measured ones by 0.5 eV on average, and was about as often too wide as too narrow.", "r²SCAN+U can choose the wrong magnetic order, or give one to a crystal that really has none."], "values": {"filled_shells": {"Rb 4p": {"electrons_per_atom": 5.9, "centre_eV": -9.54, "lower_mark_eV": -9.6, "upper_mark_eV": -9.4}, "Co 3d": {"electrons_per_atom": 6.7, "centre_eV": -4.87, "lower_mark_eV": -6.3, "upper_mark_eV": -1.2}, "Ac 6d": {"electrons_per_atom": 1.1, "centre_eV": -2.44, "lower_mark_eV": -4.4, "upper_mark_eV": -1.0}, "Ac 5f": {"electrons_per_atom": 0.4, "centre_eV": -1.91, "lower_mark_eV": -4.3, "upper_mark_eV": -0.4}, "O 2p": {"electrons_per_atom": 4.9, "centre_eV": -1.85, "lower_mark_eV": -3.7, "upper_mark_eV": -0.3}}, "shares_within_0.3_eV_of_the_valence_band_top_percent": {"O 2p": 78, "Co 3d": 17, "Ac 5f": 1, "Ac 6d": 1, "the rest": 3}, "shares_within_0.3_eV_of_the_conduction_band_bottom_percent": {"Co 3d": 67, "O 2p": 28, "Ac 6d": 2, "Ac 5f": 1, "the rest": 2}, "shares_of_the_highest_filled_state_percent": {"O 2p": 80, "Co 3d": 15, "Ac 5f": 1, "Ac 6d": 1, "the rest": 3}, "shares_of_the_lowest_empty_state_percent": {"Co 3d": 69, "O 2p": 25, "Ac 5f": 2, "Ac 6d": 2, "the rest": 3}}, "structure": {"cell": {"a": 6.177, "b": 5.762, "c": 7.77, "beta": 104.97}, "sites": [["Rb", "2e", 0.2154, 0.25, 0.4293], ["Co", "2e", 0.7302, 0.25, 0.8208], ["Ac", "2e", 0.2649, 0.25, 0.9393], ["O", "2e", 0.9063, 0.25, 0.0458], ["O", "2e", 0.9191, 0.25, 0.683], ["O", "4f", 0.4578, 0.5094, 0.1933]], "relaxed_in": "r²SCAN+U (U = 2.3 eV on Co)", "starting_structure": "a calculated one from the Alexandria database"}, "ground_state": {"method": "r²SCAN+U", "program": "our DFT code", "energy_above_hull_meV_per_atom": 91, "magnetic_order": "antiferromagnetic"}, "notes_on_the_results": {"notes": ["The highest energy at which Rb 4p holds most of the states is −9.38 eV, and the next band begins 2.95 eV above that."]}, "run_times": {"this_property": ["Our DFT code, r²SCAN+U single point with density of states (28 atoms, 60 k-points, 400-point k-mesh for the density of states, spin-polarised): 6.2 min on 16 vCPUs (Intel Xeon)."]}}